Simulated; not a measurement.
{"formula": "Lu3O4Br", "space_group": "Cmcm", "property": "spin–orbit splittings at the band edges", "method": {"name": "r²SCAN with spin–orbit coupling", "program": "dft", "known_error": "In our tests on 11 semiconductors with no atom heavier than tellurium, r²SCAN's split-off energies were typically 5% under the measured ones (in Carrier and Wei, arXiv:cond-mat/0403409), while its gaps are usually too narrow, and its spin splittings have had only one test against measurement (Sakano et al., arXiv:1205.3005)."}, "notes": ["The bands, and so the gap, were made self-consistent with spin–orbit coupling, with no atom moved.", "The crystal has an inversion, which with time reversal keeps every level twofold, so no band's spins are split.", "r²SCAN puts lutetium's filled 4f level too high, so it may form the valence top here or mix into it, where a real crystal's doesn't.", "Coordinates of k are in the reciprocal axes of the conventional cell.", "The remaining notes are on the crystal's structure and ground state.", "The gap in r²SCAN is typically 20 to 30% too narrow, by our tests."], "structure": {"cell": {"a": 3.989, "b": 11.442, "c": 11.357}, "sites": [["Lu", "4c", 0, 0.3821, 0.25], ["Lu", "8f", 0, 0.3127, 0.6035], ["O", "4c", 0, 0.5671, 0.25], ["O", "4c", 0, 0.8113, 0.25], ["O", "8f", 0, 0.2706, 0.0899], ["Br", "4a", 0, 0, 0]], "relaxed_in": "r²SCAN", "starting_structure": "a guess, made by putting other elements into another crystal's structure, and relaxing or resizing it with learned potentials"}, "values": {"r²SCAN_gap_without_the_coupling_eV": 4.76, "r²SCAN_gap_with_the_coupling_eV": 4.66, "valence_top_at": "near k = (0.25, 1, 0)", "conduction_bottom_at": "Γ", "valence_spin_splitting_meV": 0, "valence_spin_splitting_coefficient_α_eV_Å": 0, "conduction_spin_splitting_meV": 0, "conduction_spin_splitting_coefficient_α_eV_Å": 0}, "ground_state": {"method": "r²SCAN", "program": "dft", "energy_above_hull_meV_per_atom": 10, "magnetic_order": "none"}, "notes_on_the_results": {"notes": ["Without the coupling, neither edge is a threefold level that lies clear of the other bands, so no split-off energy is given."]}, "run_times": {"this_property": ["r²SCAN+SOC single point with band energies (16 atoms, 40 k-points, with a search for the band edges over many further k-points): 34 s on 16 vCPUs (Intel Xeon)."]}}